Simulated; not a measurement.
{"formula": "MnPd2Au5", "space_group": "Pbam", "property": "orbital make-up of the electronic states", "method": {"name": "r²SCAN, with Löwdin's projections of the states", "program": "our DFT code", "known_error": "In our tests on 61 crystals, our DFT code and VASP agreed within 0.05 eV on a centre and 1 point on a share nine times in ten, but another choice of orbitals often changes a share by 10 to 60% of itself, and typically moves a centre by 0.1 eV, or by 0.3 for an early metal's d and 0.7 for a metal's p."}, "notes": ["Our DFT code projects the states on free atoms' orbitals, made orthogonal by Löwdin's method, and our own script averages over energy, so counts and shares are approximate.", "A shell's centre is the mean energy of the middle 80% of its filled states, over all its element's atoms, and its marks are the means around their 10% and 90% points. Its count includes its share of the bonds, so a formally empty shell has one too.", "Energies are from the Fermi level, and states are counted down to −12 eV. A shell may have gaps between its marks, so its centre is a mean and needn't be a level. Weight in a distant band can pull a mark far out, and the centre too.", "Densities of states are of both spins, and are converged to about 5%, except beside narrow peaks and in dips. Those at the Fermi level are averaged over about 0.1 eV, so beside a steep edge they take in its tail.", "These states are calculated without spin–orbit coupling, which would split Au 5d.", "The remaining notes are on the crystal's structure and ground state.", "r²SCAN can give a metal moments that are too large, or that the real one lacks, and can choose the wrong order."], "caution": "Some of these results are doubtful; see the notes after them.", "values": {"filled_shells": {"Mn 3d": {"electrons_per_atom": 5.4, "centre_eV": -3.39, "lower_mark_eV": -5.3, "upper_mark_eV": -1.7}, "Pd 4d": {"electrons_per_atom": 9.5, "centre_eV": -2.37, "lower_mark_eV": -5.1, "upper_mark_eV": -1.1}, "Au 5d": {"electrons_per_atom": 9.7, "centre_eV": -4.31, "lower_mark_eV": -6.1, "upper_mark_eV": -2.0}}, "states_at_the_fermi_level_per_eV_per_atom": 0.26, "mean_states_per_eV_per_atom_in_ranges_from_the_fermi_level": {"−1.5 to 0 eV": 0.76, "−0.3 to 0 eV": 0.3, "0 to 0.3 eV": 0.22, "0 to 1.5 eV": 0.31}, "shares_at_the_fermi_level_percent": {"Au 5d": 21, "Pd 4d": 16, "Mn 3d": 7, "the rest": 56}, "states_at_the_fermi_level_per_eV_per_atom_of_its_element": {"Mn 3d": 0.14, "Pd 4d": 0.17, "Au 5d": 0.087}}, "structure": {"cell": {"a": 5.734, "b": 11.454, "c": 4.033}, "sites": [["Mn", "2a", 0, 0, 0], ["Pd", "4h", 0.2488, 0.1221, 0.5], ["Au", "2c", 0, 0.5, 0], ["Au", "4g", 0.0034, 0.2451, 0], ["Au", "4h", 0.2463, 0.8772, 0.5]], "relaxed_in": "r²SCAN", "starting_structure": "a calculated one from the Open Quantum Materials Database"}, "ground_state": {"method": "r²SCAN", "program": "our DFT code", "energy_above_hull_meV_per_atom": 0, "magnetic_order": "antiferromagnetic"}, "notes_on_the_results": {"notes": ["Within 1.5 eV of the Fermi level the density of states, per eV and atom and averaged over about 0.1 eV, is highest (1.94) at the lower end of that range. Within 1.5 eV of the Fermi level it is lowest (0.21) at +0.15 eV.", "The rest of the states lies in shells that aren't named, such as most elements' outer s, or in no orbital, as between the atoms. At the Fermi level it is so large that the named shells are a poor description. Most metals' empty p shells aren't projected on, so their neighbours' counts and shares take in part of that weight."]}, "run_times": {"this_property": ["Our DFT code, r²SCAN single point with density of states (16 atoms, 162 k-points, 1,152-point k-mesh for the density of states, spin-polarised): 2.7 min on 16 vCPUs (AMD EPYC)."]}}